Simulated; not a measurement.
{"formula": "Sc4SeS2", "space_group": "R-3m", "property": "surface energy and work function", "of": {"face": "(1 0 -1 7)", "termination": "Sc, with S at 0.12 Å beneath it as cut"}, "method": {"name": "r²SCAN on a slab", "program": "dft", "known_error": "In our r²SCAN tests, work functions were 0.2 eV too low on average and up to 0.7 (37 faces of 16 crystals), and five elements' mean surface energies within 21% of measurement; compounds' are untested."}, "notes": ["The surface stress is rough: in our test on one face of a metal, it went from 0.8 to 1.9 N/m with the mesh and the thickness.", "The cut breaks 25.3 Sc–Sc (3.36 to 3.66 Å), 7.8 Sc–S (2.55 to 2.58 Å) and 3.9 Sc–Se (2.75 Å) bonds per nm², for the two new faces together.", "The slab is bare and stoichiometric. A learned potential (PET-OMat) chose its cut and starting positions, from which r²SCAN relaxed it. A reconstruction may have been missed, and no other thickness was tried."], "values": {"surface_energy_J_per_m2": 0.72, "work_function_eV": 3.11, "tensile_surface_stress_averaged_over_directions_N_per_m": 1.5, "outer_atoms_move_out_from_slab_middle_A": {"Sc": -0.35}}, "structure": {"cell": {"a": 3.664, "c": 35.756}, "sites": [["Sc", "6c", 0, 0, 0.1302], ["Sc", "6c", 0, 0, 0.2841], ["Se", "3a", 0, 0, 0], ["S", "6c", 0, 0, 0.4223]], "relaxed_in": "r²SCAN", "starting_structure": "a calculated one from the Alexandria database", "slab": {"atoms": 28, "thickness_A": 10.8, "surface_cell": {"a": 3.66, "b": 14.15, "gamma": 97.4}}}, "ground_state": {"method": "r²SCAN", "program": "dft", "energy_above_hull_meV_per_atom": 33, "magnetic_order": "none"}, "run_times": {"this_property": ["The learned potential PET-OMat, first guess at the structure, which DFT may not use (7 atoms): 9 s on 4 vCPUs (Intel Xeon).", "The learned potential PET-OMat, screening and relaxations of candidate slabs, 3 runs (at most 112 atoms): from 30 s (1 face) to 2.3 min (15 faces) on 16 vCPUs, summing to 3.6 min.", "r²SCAN relaxation in a fixed cell, 2 runs (cell with vacuum): 5 s (7 atoms, 100 k-points, 4 steps) and 28 s (28 atoms, 30 k-points, 5 steps) on 16 vCPUs (AMD EPYC).", "r²SCAN single point, 2 runs: 53 s (28 atoms, 60 k-points, cell with vacuum) and 64 s (7 atoms, 1,500 k-points) on 16 vCPUs (Intel Xeon).", "r²SCAN single point, 3 runs (7 atoms): from 11 s (225 k-points, cell with vacuum) to 77 s (1,575 k-points) on 4 vCPUs (AMD EPYC), summing to 2.1 min.", "r²SCAN single point, 3 runs: from 13 s (14 atoms, 135 k-points, cell with vacuum) to 94 s (28 atoms, 75 k-points, cell with vacuum) on 16 vCPUs (AMD EPYC), summing to 2.5 min.", "r²SCAN relaxation in a fixed cell, 2 runs (cell with vacuum): 22 s (14 atoms, 60 k-points, 4 steps) and 84 s (28 atoms, 30 k-points, 5 steps) on 16 vCPUs (AMD EPYC).", "Together these used 2.9 vCPU-hours.", "These runs were for 4 cuts of its faces together."]}}